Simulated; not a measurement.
{"formula": "Sr2InWO6", "space_group": "P2_1/c", "property": "effective masses", "method": {"name": "r²SCAN+U without spin–orbit coupling or phonons, as the bare bands' conductivity masses, averaged over each edge's carriers at 300 K", "program": "The DFT code and BoltzTraP2 26.3.1"}, "notes": ["A carrier's mass is the harmonic mean over directions.", "The distance to the next band is the least at one k-point, among the states within 0.1 eV of the edge.", "A density-of-states mass is that of one band with both spins which would hold as many carriers.", "Spin–orbit coupling on its heavy atoms can change the masses markedly.", "The moments are held in their order, which a real crystal may have lost at 300 K. Another order, even of nearly the same energy, can halve or double a heavy mass.", "These masses can depend strongly on the U, and with the same U two codes differed by a quarter in one of our tests. Real carriers in such a crystal may hop as small polarons, which are left out.", "The remaining notes are on the crystal's structure and ground state.", "The gap in r²SCAN+U may be too narrow, but a U on Mo or W can also open a gap in a crystal that is really a metal.", "The magnetic orders were compared without spin–orbit coupling, which is strong on W, and can change which is lowest.", "r²SCAN+U can choose the wrong magnetic order, or give one to a crystal that really has none.", "A U can give moments to a compound with one d electron that really has none, as it does the metal SrVO₃, and VO₂, whose ions really pair."], "caution": "Some of these results are doubtful; see the notes after them.", "values": {"electron_mass_mₑ": 4.4, "electron_masses_by_direction_mₑ": {"at 11° from a": 3.1, "along b": 4.3, "at 11° from the normal to the ab plane": 8.0}, "electron_density_of_states_mass_mₑ": 3.0, "effective_density_of_conduction_states_at_300_K_per_cm3": 1.3e+20, "conduction_bottom_at": "Γ", "distance_to_the_next_conduction_band_of_its_spin_eV": 0.0, "distance_to_the_conduction_bottom_of_the_other_spin_eV": 0.43, "hole_mass_mₑ": 4.3, "hole_masses_by_direction_mₑ": {"at 14° from the normal to the bc plane": 2.7, "along b": 4.0, "at 14° from c": 11}, "hole_density_of_states_mass_mₑ": 3.4, "effective_density_of_valence_states_at_300_K_per_cm3": 1.6e+20, "valence_top_at": "Γ", "distance_to_the_next_valence_band_of_its_spin_eV": 0.05, "distance_to_the_valence_top_of_the_other_spin_eV": 2.47}, "structure": {"cell": {"a": 5.706, "b": 5.747, "c": 9.895, "beta": 124.67}, "sites": [["Sr", "4e", 0.2558, 0.0315, 0.7513], ["In", "2a", 0, 0, 0], ["W", "2d", 0.5, 0, 0.5], ["O", "4e", 0.1877, 0.0202, 0.2584], ["O", "4e", 0.2662, 0.6993, 0.0323], ["O", "4e", 0.3346, 0.2215, 0.0412]], "relaxed_in": "r²SCAN+U (U = 3 eV on W)", "starting_structure": "a calculated one from the Alexandria database"}, "ground_state": {"method": "r²SCAN+U", "program": "dft", "energy_above_hull_meV_per_atom": 34, "magnetic_order": "ferromagnetic"}, "notes_on_the_results": {"on_the_method": {"known_error": "We have no test on magnets or on bands as narrow as its electrons' and holes', whose masses depend strongly on the functional and the U, and whose real carriers often hop as small polarons."}}, "run_times": {"this_property": ["r²SCAN+U single point with band energies, 7 runs (20 atoms, 160 k-points, spin-polarised): from 20 s (bands at 1 k-point) to 54 s (bands at 320 k-points) on 16 vCPUs (AMD EPYC), summing to 4.7 min.", "BoltzTraP2, band interpolation and Boltzmann transport (20 atoms, 8 bands, 593 irreducible k-points): 27 s on 4 vCPUs (AMD EPYC).", "Together these used 78 vCPU-minutes."]}}